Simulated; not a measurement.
{"formula": "Nb4NiInC2", "space_group": "P-6m2", "property": "Bader charges", "method": {"name": "r²SCAN, with Bader's analysis of the density", "program": "our DFT code", "known_error": "In our tests on over 100 crystals, our DFT code's and VASP's mean charges of an element differed by 0.01 e in the median, and by about 0.3 e at most, in perchlorates, where our DFT code's match a calculation with all the electrons."}, "notes": ["Sites are numbered by element in the order of the structure's list, and are given only where an element's atoms differ by 0.05 e or more.", "A Bader charge is not an oxidation state: in a salt it's usually smaller, and in an alloy it also counts how the atoms share the space.", "Our own script averages the atoms' charges, and gives any maximum of the density on a bond between two like atoms of a non-metal or metalloid to those atoms.", "Electrons between the atoms, as in an electride, count as an atom's unless the density has a maximum there."], "values": {"mean_charges_e": {"Nb": 1.29, "Ni": -0.94, "In": -0.5, "C": -1.87}, "charges_of_unlike_sites_e": {"Nb1": 1.17, "Nb2": 1.41}, "mean_basin_volumes_Å3": {"Nb": 13.7, "Ni": 16.8, "In": 22.4, "C": 11.2}}, "structure": {"cell": {"a": 3.141, "c": 13.633}, "sites": [["Nb", "2g", 0, 0, 0.3217], ["Nb", "2h", "1/3", "2/3", 0.1415], ["Ni", "1a", 0, 0, 0], ["In", "1d", "1/3", "2/3", 0.5], ["C", "2i", "2/3", "1/3", 0.2313]], "relaxed_in": "r²SCAN", "starting_structure": "a calculated one from the Open Quantum Materials Database"}, "ground_state": {"method": "r²SCAN", "program": "our DFT code", "energy_above_hull_meV_per_atom": 92, "magnetic_order": "none"}, "run_times": {"this_property": ["Our DFT code, r²SCAN single point with Bader charges (8 atoms, 1,024 k-points): 48 s on 4 vCPUs (Intel Xeon)."]}}